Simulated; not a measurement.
{"formula": "C10H14ClN3O2", "space_group": "Cc", "property": "effective masses", "method": {"name": "r²SCAN+rVV10 without spin–orbit coupling or phonons, as the bare bands' conductivity masses, averaged over each edge's carriers at 300 K", "program": "The DFT code and BoltzTraP2 26.3.1"}, "notes": ["A carrier's mass is the harmonic mean over directions.", "The distance to the next band is the least at one k-point, among the states within 0.1 eV of the edge.", "Values are capped at 50 mₑ. A heavier mass is only rough, and the interpolation's noise can make it far too light.", "Coordinates of k are in the reciprocal axes of the conventional cell.", "The remaining notes are on the crystal's structure and ground state.", "In a crystal of molecules, the gap in r²SCAN+rVV10 was typically 35 to 45% narrower than by G₀W₀ in our tests."], "values": {"electron_mass_mₑ": 6.2, "electron_masses_by_direction_mₑ": {"at 4° from c": 3.3, "at 4° from the normal to the bc plane": 5.6, "along b": "over 50"}, "electron_density_of_states_mass_mₑ": 7.1, "effective_density_of_conduction_states_at_300_K_per_cm3": 4.8e+20, "conduction_bottom_at": "zone-boundary point k = (0.5, 0.5, 0)", "distance_to_the_next_conduction_band_eV": 0.17, "hole_mass_mₑ": 3.9, "hole_masses_by_direction_mₑ": {"at 4° from a": 1.4, "at 4° from the normal to the ab plane": 14, "along b": "over 50"}, "hole_density_of_states_mass_mₑ": 6.9, "effective_density_of_valence_states_at_300_K_per_cm3": 4.5e+20, "valence_top_at": "zone-boundary point k = (0, 1, 0)", "distance_to_the_next_valence_band_eV": 0.0}, "structure": {"cell": {"a": 9.402, "b": 15.494, "c": 7.883, "beta": 107.87}, "sites": [["C", "4a", 0, 0.0009, 0], ["C", "4a", 0.0037, 0.0896, 0.4935], ["C", "4a", 0.0606, 0.4943, 0.2], ["C", "4a", 0.2814, 0.4941, 0.095], ["C", "4a", 0.3407, 0.0819, 0.8049], ["C", "4a", 0.3467, 0.0079, 0.2987], ["C", "4a", 0.3903, 0.4571, 0.5494], ["C", "4a", 0.3949, 0.3652, 0.0371], ["C", "4a", 0.4481, 0.1285, 0.7574], ["C", "4a", 0.4577, 0.0475, 0.2458], ["H", "4a", 0.0835, 0.0397, 0.9661], ["H", "4a", 0.0901, 0.1236, 0.456], ["H", "4a", 0.1517, 0.2582, 0.7285], ["H", "4a", 0.1713, 0.3999, 0.6414], ["H", "4a", 0.1951, 0.259, 0.5463], ["H", "4a", 0.2029, 0.3745, 0.1192], ["H", "4a", 0.215, 0.2196, 0.2611], ["H", "4a", 0.2566, 0.1152, 0.8483], ["H", "4a", 0.267, 0.048, 0.337], ["H", "4a", 0.3692, 0.2298, 0.4094], ["H", "4a", 0.3868, 0.3873, 0.5544], ["H", "4a", 0.3868, 0.2956, 0.0359], ["H", "4a", 0.4493, 0.1986, 0.7601], ["H", "4a", 0.4663, 0.1171, 0.2401], ["O", "4a", 0.1535, 0.2926, 0.6258], ["O", "4a", 0.2651, 0.2126, 0.3889], ["N", "4a", 0.0566, 0.4084, 0.2059], ["N", "4a", 0.173, 0.467, 0.6466], ["N", "4a", 0.2877, 0.4071, 0.086], ["Cl", "4a", 0.0977, 0.2219, 0.975]], "relaxed_in": "r²SCAN+rVV10", "starting_structure": "a measured one from the Crystallography Open Database"}, "ground_state": {"method": "r²SCAN+rVV10", "program": "dft", "energy_above_hull_meV_per_atom": 156, "magnetic_order": "none"}, "notes_on_the_results": {"notes": ["Electrons, whose edge lies at the zone-boundary point k = (0.5, 0.5, 0): 3.31 mₑ at 4° from c, 5.60 at 4° from the normal to the bc plane and 620 along b, with a harmonic mean of 6.22. Their density-of-states mass, with all bands and valleys, is 7.12 mₑ. At the edge's own wavevector, the next band lies 0.55 eV higher. Among the states within 0.1 eV of the edge, that vertical distance falls to about 0.17 eV.", "Holes, whose edge lies at the zone-boundary point k = (0, 1, 0): 1.45 mₑ at 4° from a, 13.6 at 4° from the normal to the ab plane and 100 along b, with a harmonic mean of 3.88. Their density-of-states mass, with all bands and valleys, is 6.88 mₑ. At the edge's own wavevector, the next band lies 0.19 eV lower. Among the states within 0.1 eV of the edge, that vertical distance falls to zero.", "The remaining notes are on the crystal's structure and ground state.", "Its volume ends 7% smaller than in the measured structure from which it began. The calculation leaves out thermal and zero-point expansion."], "on_the_method": {"known_error": "We have no test on crystals of molecules or on bands as narrow as its electrons' and holes', whose masses depend strongly on the functional, and whose real carriers often hop as small polarons."}}, "run_times": {"this_property": ["r²SCAN+rVV10 single point with band energies, 6 runs (60 atoms, 3×3×3 k-mesh): from 10 s (bands at 1 k-point) to 1.9 min (bands at 259 k-points) on 16 vCPUs, summing to 6.0 min.", "BoltzTraP2, band interpolation and Boltzmann transport (60 atoms, 5 bands, 481 irreducible k-points): 4 s on 4 vCPUs (AMD EPYC).", "Together these used 97 vCPU-minutes."]}}